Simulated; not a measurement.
{"formula": "YbGa2", "space_group": "P6/mmm", "property": "relaxed structure and formation energy", "method": {"name": "r²SCAN", "program": "dft", "known_error": "On alloys and other crystals with few anions or none in our tests, it missed measured formation enthalpies by 0.05 eV per atom and volumes by 1.5% on average. Its competing phases and elements may have used any of our builds. Put on one zero, their energies agreed within 0.13 meV per atom in nine of ten, but about one magnetic run in fifty ended in another state."}, "notes": ["The values with spin–orbit coupling rest on a further run, with no atom moved. All the others leave it out.", "The hull is built from a list of measured and predicted phases of these elements, in the same method. Most of those were relaxed by a learned potential and then loosely by DFT, which in a few left the potential's cell as it was.", "The states at the Fermi level are averaged over about 0.1 eV.", "The formation energy is relative to fcc Yb and α-Ga.", "A real form can lie above another if it is made at high pressure or temperature. DFT can also misrank two forms, as r²SCAN puts rutile above anatase, and hcp Co above bcc.", "r²SCAN binds trivalent Yb too weakly, by about 0.6 eV for each Yb atom beyond its usual error, and divalent YbCl₂ by 0.4, in our tests against measurement. It also puts Yb's filled 4f levels too high, which narrows the gap of a compound of divalent Yb or closes it."], "caution": "Some of these results are doubtful; see the notes after them.", "values": {"formation_energy_eV_per_atom": -0.631, "energy_above_hull_meV_per_atom": 37, "cohesive_energy_eV_per_atom": 3.2, "band_gap_eV": 0.0, "states_at_fermi_level_per_eV_per_atom": 0.67, "unenhanced_sommerfeld_coefficient_mJ_per_K2_per_mol_of_atoms": 1.58, "density_g_per_cm3": 8.47, "volume_Å3_per_atom": 20.42, "magnetic_order": "none", "formation_energy_with_spin_orbit_eV_per_atom": -0.64, "band_gap_with_spin_orbit_eV": 0.0, "states_at_fermi_level_with_spin_orbit_per_eV_per_atom": 1.27, "dimensions_of_bonding": 3, "is_polar": false, "nearest_neighbours_Å": {"Ga–Ga": 2.5, "Yb–Ga": 3.13}, "neighbours": {"Yb": "12 Ga at 3.13 Å", "Ga": "3 Ga at 2.50 Å and 6 Yb at 3.13 Å"}, "shortest_distances_of_other_pairs_Å": {"Yb–Yb": 3.79}, "lowest_mixture_of_other_formulas": [{"formula": "Yb5Ga9", "space_group": "Cmcm", "share_of_atoms": 0.718, "formation_energy_eV_per_atom": -0.641, "structure_is_by_analogy": true}, {"formula": "Yb3Ga8", "space_group": "Immm", "share_of_atoms": 0.282, "formation_energy_eV_per_atom": -0.546, "structure_is_from": "the Materials Project"}], "energy_above_that_mixture_meV_per_atom": -17}, "measured": ["Measured on YbGa2 (P63/mmc): volume 20.60 Å³/atom (293 K, diffraction)."], "structure": {"cell": {"a": 4.323, "c": 3.787}, "sites": [["Yb", "1a", 0, 0, 0], ["Ga", "2d", "1/3", "2/3", 0.5]], "relaxed_in": "r²SCAN", "before_relaxation": {"source": "a calculated one from the Materials Project", "space_group": "P6/mmm", "cell": {"a": 4.429, "c": 3.743}, "sites": [["Yb", "1a", 0, 0, 0], ["Ga", "2d", "1/3", "2/3", 0.5]]}}, "notes_on_the_results": {"notes": ["DFT reaches this structure both by itself and after a learned potential has taken the relaxation's first steps. No distortion of lower symmetry was looked for, except any that an order of spins or orbitals brings, so the crystal may be unstable against one.", "The crystal lies 37 meV per atom above another structure of this formula, a measured one (COD 4303251) in space group P6_3/mmc. That structure has a formation energy of −0.668 eV per atom and 20.1 Å³ per atom, and is listed with 6 atoms in its primitive cell. On its own mesh of k-points, that structure's gap is zero in r²SCAN.", "The relaxed crystal is itself among the listed phases, one from the Materials Project, and the Materials Project or the COD lists a sample in its space group.", "No lower state came from starting with parallel or opposed spins.", "Spin–orbit coupling's change in the states at the Fermi level is so large that it may come from a sharp peak in the density of states, and is then unreliable."]}, "run_times": {"relaxation_and_ground_state": ["The learned potential PET-MAD, first guess at the structure, which DFT may not use (3 atoms): 16 s on 4 vCPUs (AMD EPYC).", "r²SCAN single point, 10 runs: from 5 s (3 atoms, 576 k-points, light settings) to 15 s (6 atoms, 384 k-points, spin-polarised, light settings) on 4 vCPUs (AMD EPYC), summing to 72 s.", "r²SCAN relaxation, 4 runs (3 atoms): from 5 s (252 k-points, 4 steps) to 21 s (9×9×9 k-mesh, spin-polarised, 10 steps) on 4 vCPUs (AMD EPYC), summing to 54 s.", "r²SCAN relaxation (3 atoms, 4,608 k-points, 6 steps): 13 s on 16 vCPUs (AMD EPYC).", "r²SCAN single point (3 atoms, 576 k-points, spin-polarised, light settings): 9 s on 4 vCPUs (AMD EPYC).", "r²SCAN single point with band energies (3 atoms, 891 k-points, bands at 263 k-points): 9 s on 4 vCPUs (AMD EPYC).", "r²SCAN single point with density of states (3 atoms, 2,535 k-points): 12 s on 4 vCPUs (AMD EPYC).", "r²SCAN+SOC single point with density of states (3 atoms, 2,535 k-points): 14 s on 16 vCPUs (AMD EPYC).", "Together these used 19 vCPU-minutes."]}}